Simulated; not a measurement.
{"formula": "Na3LiMn2O6", "space_group": "C2/m", "property": "band gap", "method": {"name": "HSE06, without phonons or spin–orbit coupling", "program": "dft", "known_error": "In our tests on 44 magnetic insulators of 3d metals, HSE06 missed the measured gap, mostly an edge of absorption, by 0.7 eV on average, and was usually too wide."}, "notes": ["The least direct gap is taken within one spin.", "HSE06's band edges were sought on its k-mesh, at points where the ground state's bands lie at or near their edges, and where its own levels pointed to a narrower gap. So a place that symmetry doesn't fix is usually taken from those bands, and is only rough.", "Excitations within a partly filled d shell can absorb light far below this gap.", "Coordinates of k are in the reciprocal axes of the conventional cell.", "The remaining notes are on the crystal's structure and ground state.", "r²SCAN+U can choose the wrong magnetic order, or give one to a crystal that really has none."], "caution": "The crystal's structure or ground state is in some doubt; see the notes after the results.", "values": {"band_gap_eV": 3.66, "gap_type": "indirect", "valence_top_at": "Γ", "conduction_bottom_at": "near k = (0.24, 1, 0.31)", "least_direct_gap_eV": 3.87, "least_direct_gap_at": "near k = (0.6, 0.01, −0.54)", "sizes_of_the_largest_moments_within_atomic_spheres_μB": {"Mn": 2.69}}, "structure": {"cell": {"a": 5.06, "b": 8.767, "c": 5.524, "beta": 107.86}, "sites": [["Na", "2a", 0, 0, 0], ["Na", "4g", 0, 0.3418, 0], ["Li", "2d", 0, 0.5, 0.5], ["Mn", "4h", 0, 0.1671, 0.5], ["O", "4i", 0.2075, 0, 0.6962], ["O", "8j", 0.2458, 0.3202, 0.6974]], "relaxed_in": "r²SCAN+U (U = 1.7 eV on Mn)", "starting_structure": "a calculated one from the Alexandria database"}, "ground_state": {"method": "r²SCAN+U", "program": "dft", "energy_above_hull_meV_per_atom": 0, "band_gap_eV": 2.44, "magnetic_order": "ferromagnetic", "kind_of_order_is_decided_in_this_method": false}, "notes_on_the_results": {"notes": ["Both edges belong to the majority spin.", "The remaining notes are on the crystal's structure and ground state.", "The magnetic order is undecided, since the lowest states are too close to rank with confidence.", "The gap depends on the order: in r²SCAN+U and on the same k-points, another state, with opposed spins and no net moment, has a gap that is 0.18 eV wider."]}, "run_times": {"this_property": ["HSE06 single point with band energies (12 atoms, 4×4×4 k-mesh, bands at 5 k-points, spin-polarised): 28 s on 16 vCPUs (Intel Xeon)."]}}